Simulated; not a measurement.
{"formula": "Sb5O7F", "space_group": "C2/m", "property": "electric field gradients and quadrupole couplings", "method": {"name": "r²SCAN+rVV10", "program": "dft", "known_error": "In our tests on 74 crystals, 83 quadrupole couplings of various elements lay typically 10% from the measured ones, and within 25% four times in five, though small ones can be far off."}, "notes": ["The gradients are for atoms at rest. Vzz is the tensor's principal value of largest size. A coupling is the size of eQVzz/h, for the isotope's tabulated quadrupole moment Q (Stone, IAEA, INDC(NDS)-0833, 2021). A site's number counts its element's sites in the structure's order.", "Spin–orbit coupling is left out, which can move the gradients at and beside Sb. In our tests it moved some heavy elements' by next to nothing, and Bi's in Bi₂Se₃ by over half.", "The remaining notes are on the crystal's structure and ground state.", "The gap in r²SCAN+rVV10 is typically 20 to 30% too narrow, by our tests."], "caution": "Some of these results are doubtful; see the notes after them.", "structure": {"cell": {"a": 19.964, "b": 4.08, "c": 11.65, "beta": 111.08}, "sites": [["Sb", "4i", 0.056, 0, 0.4193], ["Sb", "4i", 0.0707, 0, 0.1357], ["Sb", "4i", 0.2809, 0, 0.6607], ["Sb", "4i", 0.3277, 0, 0.967], ["Sb", "4i", 0.3585, 0, 0.3416], ["O", "4i", 0.1188, 0, 0.3218], ["O", "4i", 0.1346, 0, 0.5858], ["O", "4i", 0.1505, 0, 0.0708], ["O", "4i", 0.2456, 0, 0.7986], ["O", "4i", 0.2664, 0, 0.3648], ["O", "4i", 0.3823, 0, 0.8336], ["O", "4i", 0.4213, 0, 0.5266], ["F", "4i", 0.4387, 0, 0.0711]], "relaxed_in": "r²SCAN+rVV10", "starting_structure": "a calculated one from the Alexandria database"}, "values": {"sites": {"Sb1": {"Vzz_1e21_V_per_m2": -33.5, "asymmetry": 0.24, "Vzz_axis": "at 54° to its shortest bond (to O)", "isotope": "121Sb", "quadrupole_coupling_size_MHz": 440, "highest_NQR_line_MHz": 131}, "Sb2": {"Vzz_1e21_V_per_m2": -33.4, "asymmetry": 0.66, "Vzz_axis": "at 43° to its shortest bond (to O)", "isotope": "121Sb", "quadrupole_coupling_size_MHz": 438, "highest_NQR_line_MHz": 123}, "Sb3": {"Vzz_1e21_V_per_m2": -46.8, "asymmetry": 0.22, "Vzz_axis": "towards a neighbouring O", "isotope": "121Sb", "quadrupole_coupling_size_MHz": 614, "highest_NQR_line_MHz": 183}, "Sb4": {"Vzz_1e21_V_per_m2": -28.9, "asymmetry": 0.31, "Vzz_axis": "at 59° to its shortest bond (to O)", "isotope": "121Sb", "quadrupole_coupling_size_MHz": 379, "highest_NQR_line_MHz": 112}, "Sb5": {"Vzz_1e21_V_per_m2": -41.6, "asymmetry": 0.32, "Vzz_axis": "at 33° to its shortest bond (to O)", "isotope": "121Sb", "quadrupole_coupling_size_MHz": 546, "highest_NQR_line_MHz": 161}, "O1": {"Vzz_1e21_V_per_m2": 8.5, "asymmetry": 0.91, "isotope": "17O", "quadrupole_coupling_size_MHz": 5.26, "highest_NQR_line_MHz": 1.41}, "O2": {"Vzz_1e21_V_per_m2": -5.72, "asymmetry": 0.73, "isotope": "17O", "quadrupole_coupling_size_MHz": 3.54, "highest_NQR_line_MHz": 0.979}, "O3": {"Vzz_1e21_V_per_m2": -9.09, "asymmetry": 0.35, "isotope": "17O", "quadrupole_coupling_size_MHz": 5.62, "highest_NQR_line_MHz": 1.65}, "O4": {"Vzz_1e21_V_per_m2": 8.0, "asymmetry": 0.87, "isotope": "17O", "quadrupole_coupling_size_MHz": 4.95, "highest_NQR_line_MHz": 1.34}, "O5": {"Vzz_1e21_V_per_m2": -8.35, "asymmetry": 0.54, "isotope": "17O", "quadrupole_coupling_size_MHz": 5.17, "highest_NQR_line_MHz": 1.48}, "O6": {"Vzz_1e21_V_per_m2": 1.51, "asymmetry": 0.58, "isotope": "17O", "quadrupole_coupling_size_MHz": 0.935, "highest_NQR_line_MHz": 0.265}, "O7": {"Vzz_1e21_V_per_m2": -7.82, "asymmetry": 0.12, "isotope": "17O", "quadrupole_coupling_size_MHz": 4.84, "highest_NQR_line_MHz": 1.45}, "F": {"Vzz_1e21_V_per_m2": 9.02, "asymmetry": 0.07}}}, "ground_state": {"method": "r²SCAN+rVV10", "program": "dft", "energy_above_hull_meV_per_atom": 93, "magnetic_order": "none"}, "notes_on_the_results": {"notes": ["By Löwdin's projections, Sb1's p orbital along the axis of Vzz holds 0.89 electrons, and the two across it 0.56 each on average; Sb3's p orbital along the axis of Vzz holds 0.76 electrons, and the two across it 0.52 each on average; Sb5's p orbital along the axis of Vzz holds 0.87 electrons, and the two across it 0.52 each on average. These counts move charge from anions to cations, so they compare only between sites with like neighbours, and to about 0.03 electron. In our tests such counts followed large changes of a gradient, but not always those of about 10%.", "Where the asymmetry is near 1, Vzz's sign and axis say little.", "The remaining notes are on the crystal's structure and ground state.", "The crystal's relaxation began in space group P-1 with 26 atoms in the primitive cell, and ended within 0.03 Å of the higher symmetry of space group C2/m.", "Another structure of this formula, one from the Materials Project in space group P2_1/c, lies 13 meV per atom below the crystal."]}, "run_times": {"this_property": ["r²SCAN+rVV10 single point with electric field gradients (26 atoms, 108 k-points): 33 s on 16 vCPUs (Intel Xeon).", "r²SCAN+rVV10 single point (26 atoms, 108 k-points): 59 s on 16 vCPUs (Intel Xeon).", "Together these used 25 vCPU-minutes."]}}